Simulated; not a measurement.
{"formula": "YMnInS3", "space_group": "Pnma", "property": "electric field gradients and quadrupole couplings", "method": {"name": "r²SCAN", "program": "dft", "known_error": "In our tests on 74 crystals, none a known magnet or with a U, 83 quadrupole couplings lay typically 10% from the measured ones, but small ones can be far off, and in four salts with nearly degenerate d orbitals Fe's Mössbauer splittings were mostly 1.6 to 3 times too large."}, "notes": ["The gradients are for atoms at rest. Vzz is the tensor's principal value of largest size. A coupling is the size of eQVzz/h, for the isotope's tabulated quadrupole moment Q (Stone, IAEA, INDC(NDS)-0833, 2021). A site's number counts its element's sites in the structure's order.", "Spin–orbit coupling is left out, which can move the gradients at and beside In. In our tests it moved some heavy elements' by next to nothing, and Bi's in Bi₂Se₃ by over half.", "The gradients are those of the magnetic state, whose order, uneven filling of the orbitals or slight distortion can give a site a gradient or an asymmetry that the structure's symmetry forbids. Where it makes a site's atoms differ, the largest is given. An NQR line leaves out the hyperfine field of that order, which would split it.", "The remaining notes are on the crystal's structure and ground state.", "r²SCAN can choose the wrong magnetic order, or give one to a crystal that really has none."], "caution": "Some of these results are doubtful; see the notes after them.", "values": {"sites": {"Y": {"Vzz_1e21_V_per_m2": 7.55, "asymmetry": 0.56}, "Mn": {"Vzz_1e21_V_per_m2": -5.35, "asymmetry": 0.5, "isotope": "55Mn", "quadrupole_coupling_size_MHz": 42.7, "highest_NQR_line_MHz": 12.3}, "In": {"Vzz_1e21_V_per_m2": -10.3, "asymmetry": 0.2, "Vzz_axis": "at 26° to its shortest bond (to S)", "isotope": "115In", "quadrupole_coupling_size_MHz": 192, "highest_NQR_line_MHz": 32.0}, "S1": {"Vzz_1e21_V_per_m2": 2.48, "asymmetry": 0.21, "isotope": "33S", "quadrupole_coupling_size_MHz": 4.16, "highest_NQR_line_MHz": 2.1}, "S2": {"Vzz_1e21_V_per_m2": 2.89, "asymmetry": 0.94, "isotope": "33S", "quadrupole_coupling_size_MHz": 4.85, "highest_NQR_line_MHz": 2.76}, "S3": {"Vzz_1e21_V_per_m2": 3.76, "asymmetry": 0.79, "isotope": "33S", "quadrupole_coupling_size_MHz": 6.31, "highest_NQR_line_MHz": 3.47}}}, "structure": {"cell": {"a": 11.853, "b": 3.945, "c": 11.638}, "sites": [["Y", "4c", 0.0144, 0.25, 0.1655], ["Mn", "4c", 0.2759, 0.25, 0.8377], ["In", "4c", 0.1676, 0.25, 0.5421], ["S", "4c", 0.1051, 0.25, 0.9459], ["S", "4c", 0.2528, 0.25, 0.212], ["S", "4c", 0.4765, 0.25, 0.8287]], "relaxed_in": "r²SCAN", "starting_structure": "a calculated one from the Open Quantum Materials Database"}, "ground_state": {"method": "r²SCAN", "program": "dft", "energy_above_hull_meV_per_atom": 84, "magnetic_order": "antiferromagnetic"}, "notes_on_the_results": {"notes": ["By Löwdin's projections, In's p orbital along the axis of Vzz holds 0.52 electrons, and the two across it 0.36 each on average. These counts move charge from anions to cations, so they compare only between sites with like neighbours, and to about 0.03 electron. In our tests an imbalance of under 0.2 electron followed the gradient poorly.", "Where the asymmetry is near 1, Vzz's sign and axis say little.", "The remaining notes are on the crystal's structure and ground state.", "Without a U, the gap in r²SCAN of a compound with moments on an open d shell can be several times too narrow."]}, "run_times": {"this_property": ["r²SCAN single point with electric field gradients (48 atoms, 40 k-points, spin-polarised): 1.8 min on 16 vCPUs (Intel Xeon).", "r²SCAN single point (48 atoms, 40 k-points, spin-polarised): 3.0 min on 16 vCPUs (Intel Xeon).", "Together these used 76 vCPU-minutes."]}}